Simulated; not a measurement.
{"formula": "NaScW2O8", "space_group": "P2/c", "property": "orbital make-up of the electronic states", "method": {"name": "r²SCAN, with Löwdin's projections of the states", "program": "our DFT code", "known_error": "In our tests on 61 crystals, our DFT code and VASP agreed within 0.05 eV on a centre and 1 point on a share nine times in ten, but another choice of orbitals often changes a share by 10 to 60% of itself, and typically moves a centre by 0.1 eV, or by 0.3 for an early metal's d and 0.7 for a metal's p."}, "notes": ["Our DFT code projects the states on free atoms' orbitals, made orthogonal by Löwdin's method, and our own script averages over energy, so counts and shares are approximate.", "A shell's centre is the mean energy of the middle 80% of its filled states, over all its element's atoms, and its marks are the means around their 10% and 90% points. Its count includes its share of the bonds, so a formally empty shell has one too.", "What a shell has below the lowest energy that is counted, as in the 2s bands of N, O and F, is left out, so its count can be short.", "Energies are from the valence-band top, and states are counted down to −12 eV. A shell may have gaps between its marks, so its centre is a mean and needn't be a level. Weight in a distant band can pull a mark far out, and the centre too.", "The shares of the highest filled and the lowest empty state are means over any states that are degenerate with them. Those within 0.3 eV can differ, since a flatter band nearby can outweigh that state.", "The rest of the states lies in shells that aren't named, such as most elements' outer s, or in no orbital, as between the atoms. Most metals' empty p shells aren't projected on, so their neighbours' counts and shares take in part of that weight.", "The d shell of Sc is wide enough to take in part of the neighbours' states, so its weight in the filled states can be too high.", "These states are calculated without spin–orbit coupling, which would split W 5d.", "The remaining notes are on the crystal's structure and ground state.", "In a wide-gap oxide of Ti, V, Nb, Ta, Mo or W, the gap in r²SCAN is typically 0 to 15% below the measured edge of absorption, by our tests."], "caution": "The crystal's structure or ground state is in some doubt; see the notes after the results.", "values": {"filled_shells": {"Sc 3d": {"electrons_per_atom": 1.1, "centre_eV": -2.64, "lower_mark_eV": -4.7, "upper_mark_eV": -0.7}, "W 5d": {"electrons_per_atom": 3.0, "centre_eV": -3.85, "lower_mark_eV": -5.0, "upper_mark_eV": -2.0}, "O 2p": {"electrons_per_atom": 4.9, "centre_eV": -2.13, "lower_mark_eV": -4.6, "upper_mark_eV": -0.4}}, "shares_within_0.3_eV_of_the_valence_band_top_percent": {"O 2p": 96, "Sc 3d": 1, "W 5d": 1, "the rest": 1}, "shares_within_0.3_eV_of_the_conduction_band_bottom_percent": {"W 5d": 67, "O 2p": 21, "Sc 3d": 9, "the rest": 3}, "shares_of_the_highest_filled_state_percent": {"O 2p": 97, "Sc 3d": 1, "W 5d": 1, "the rest": 1}, "shares_of_the_lowest_empty_state_percent": {"W 5d": 69, "O 2p": 19, "Sc 3d": 10, "the rest": 2}}, "structure": {"cell": {"a": 10.032, "b": 5.785, "c": 5.015, "beta": 91}, "sites": [["Na", "2e", 0, 0.1875, 0.25], ["Sc", "2f", 0.5, 0.1829, 0.25], ["W", "4g", 0.2569, 0.3186, 0.75], ["O", "4g", 0.1422, 0.125, 0.62], ["O", "4g", 0.1666, 0.4077, 0.0553], ["O", "4g", 0.3692, 0.3862, 0.4457], ["O", "4g", 0.3855, 0.1244, 0.9009]], "relaxed_in": "r²SCAN", "starting_structure": "a calculated one from the Materials Project"}, "ground_state": {"method": "r²SCAN", "program": "our DFT code", "energy_above_hull_meV_per_atom": 7, "magnetic_order": "none"}, "notes_on_the_results": {"notes": ["The remaining notes are on the crystal's structure and ground state.", "The crystal lies 7 meV per atom above another structure of this formula, one built by analogy with a form of LiScW₂O₈, in space group C2/c."]}, "run_times": {"this_property": ["Our DFT code, r²SCAN single point with density of states (24 atoms, 75 k-points, 660-point k-mesh for the density of states): 66 s on 16 vCPUs (Intel Xeon)."]}}